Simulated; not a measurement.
{"formula": "Zr2CuP", "space_group": "Amm2", "property": "orbital make-up of the electronic states", "method": {"name": "r²SCAN, with Löwdin's projections of the states", "program": "our DFT code", "known_error": "In our tests on 61 crystals, our DFT code and VASP agreed within 0.05 eV on a centre and 1 point on a share nine times in ten, but another choice of orbitals often changes a share by 10 to 60% of itself, and typically moves a centre by 0.1 eV, or by 0.3 for an early metal's d and 0.7 for a metal's p."}, "notes": ["Our DFT code projects the states on free atoms' orbitals, made orthogonal by Löwdin's method, and our own script averages over energy, so counts and shares are approximate.", "A shell's centre is the mean energy of the middle 80% of its filled states, over all its element's atoms, and its marks are the means around their 10% and 90% points. Its count includes its share of the bonds, so a formally empty shell has one too.", "Energies are from the Fermi level, and states are counted down to −12 eV, or −17 for Zr 4d and P 3p. A shell may have gaps between its marks, so its centre is a mean and needn't be a level. Weight in a distant band can pull a mark far out, and the centre too.", "Densities of states are of both spins, and are converged to about 5%, except beside narrow peaks and in dips. Those at the Fermi level are averaged over about 0.1 eV, so beside a steep edge they take in its tail.", "The rest of the states lies in shells that aren't named, such as most elements' outer s, or in no orbital, as between the atoms. Most metals' empty p shells aren't projected on, so their neighbours' counts and shares take in part of that weight."], "values": {"filled_shells": {"Zr 4d": {"electrons_per_atom": 3.2, "centre_eV": -2.08, "lower_mark_eV": -6.0, "upper_mark_eV": -0.3}, "Cu 3d": {"electrons_per_atom": 9.6, "centre_eV": -3.78, "lower_mark_eV": -4.8, "upper_mark_eV": -2.6}, "P 3p": {"electrons_per_atom": 3.9, "centre_eV": -4.34, "lower_mark_eV": -6.1, "upper_mark_eV": -1.9}}, "states_at_the_fermi_level_per_eV_per_atom": 0.53, "mean_states_per_eV_per_atom_in_ranges_from_the_fermi_level": {"−1.5 to 0 eV": 0.67, "−0.3 to 0 eV": 0.56, "0 to 0.3 eV": 0.57, "0 to 1.5 eV": 0.47}, "shares_at_the_fermi_level_percent": {"Zr 4d": 80, "Cu 3d": 7, "P 3p": 2, "the rest": 11}, "states_at_the_fermi_level_per_eV_per_atom_of_its_element": {"Zr 4d": 0.85, "Cu 3d": 0.14, "P 3p": 0.048}}, "structure": {"cell": {"a": 3.667, "b": 3.726, "c": 10.007}, "sites": [["Zr", "2a", 0, 0, 0], ["Zr", "2b", 0.5, 0, 0.2974], ["Cu", "2a", 0, 0, 0.7197], ["P", "2b", 0.5, 0, 0.5747]], "relaxed_in": "r²SCAN", "starting_structure": "a calculated one from the Alexandria database"}, "ground_state": {"method": "r²SCAN", "program": "our DFT code", "energy_above_hull_meV_per_atom": 6, "magnetic_order": "none"}, "notes_on_the_results": {"notes": ["Within 1.5 eV of the Fermi level the density of states, per eV and atom and averaged over about 0.1 eV, is highest (1.19) at −0.80 eV. It stays above half of that from −1.13 to −0.23 eV. Within 1.5 eV of the Fermi level it is lowest (0.12) at −1.45 eV.", "The remaining notes are on the crystal's structure and ground state.", "Another structure of this formula, one from Alexandria in space group P2_1/m, lies 6 meV per atom below the crystal."]}, "run_times": {"this_property": ["Our DFT code, r²SCAN single point with density of states (4 atoms, 10×10×10 k-mesh, 6,498-point k-mesh for the density of states): 20 s on 16 vCPUs (AMD EPYC)."]}}